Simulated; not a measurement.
{"formula": "Rb3Mg2SnF9", "space_group": "P-3m1", "property": "spin–orbit splittings at the band edges", "method": {"name": "r²SCAN with spin–orbit coupling", "program": "dft", "known_error": "In our tests on 11 semiconductors with no atom heavier than tellurium, r²SCAN's split-off energies were typically 5% under the measured ones (in Carrier and Wei, arXiv:cond-mat/0403409), while its gaps are usually too narrow, and its spin splittings have had only one test against measurement (Sakano et al., arXiv:1205.3005)."}, "notes": ["The bands, and so the gap, were made self-consistent with spin–orbit coupling, with no atom moved.", "The crystal has an inversion, which with time reversal keeps every level twofold, so no band's spins are split.", "The remaining notes are on the crystal's structure and ground state.", "The gap of a halide in r²SCAN is typically 25 to 35% too narrow, by our tests.", "With spin–orbit coupling a gap in r²SCAN is usually too narrow, so it needn't be nearer the real one than the gap without."], "values": {"r²SCAN_gap_without_the_coupling_eV": 4.79, "r²SCAN_gap_with_the_coupling_eV": 4.65, "valence_top_at": "K", "conduction_bottom_at": "A", "valence_spin_splitting_meV": 0, "valence_spin_splitting_coefficient_α_eV_Å": 0, "conduction_spin_splitting_meV": 0, "conduction_spin_splitting_coefficient_α_eV_Å": 0}, "structure": {"cell": {"a": 5.977, "c": 7.47}, "sites": [["Rb", "1a", 0, 0, 0], ["Rb", "2d", "1/3", "2/3", 0.3269], ["Mg", "2d", "1/3", "2/3", 0.8531], ["Sn", "1b", 0, 0, 0.5], ["F", "3e", 0.5, 0, 0], ["F", "6i", 0.1793, 0.8207, 0.6934]], "relaxed_in": "r²SCAN", "starting_structure": "a calculated one from the Alexandria database"}, "ground_state": {"method": "r²SCAN", "program": "dft", "energy_above_hull_meV_per_atom": 59, "magnetic_order": "none"}, "notes_on_the_results": {"notes": ["Without the coupling, neither edge is a threefold level that lies clear of the other bands, so no split-off energy is given."]}, "run_times": {"this_property": ["r²SCAN+SOC single point with band energies (15 atoms, 36 k-points, with a search for the band edges over many further k-points): 13 s on 16 vCPUs (Intel Xeon)."]}}